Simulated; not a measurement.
{"formula": "HfVGe", "space_group": "P4/nmm", "property": "magnetic ground state among collinear orders", "method": {"name": "r²SCAN", "program": "dft", "known_error": "On metals of V to Ni other than oxides and halides in our tests, it told rightly whether a magnet has a net moment or is an antiferromagnet in 82 of 96, made strong magnets' net moments 14% too large on average, and gave moments to 13 of 22 that have no magnetic order. Its competing phases and elements may have used any of our builds. Put on one zero, their energies agreed within 0.13 meV per atom in nine of ten, but about one magnetic run in fifty ended in another state."}, "notes": ["The moments are spins alone, and a site's is that within a sphere whose radius is about 0.4 of its atom's shortest bond.", "The values with spin–orbit coupling rest on a further run, with no atom moved and the spins started along c. All the others leave it out.", "Plain r²SCAN's moments in the antiferromagnetic metals that we tested were about right where the measured ones are large, but 1 to 2 μB too high where those are about 2 μB or less. Plain r²SCAN also gives moments, small or large, to many metals that have no magnetic order."], "caution": "Some of these results are doubtful; see the notes after them.", "values": {"magnetic_order": "antiferromagnetic", "kind_of_order_is_decided_in_this_method": false, "net_moment_μB_per_formula_unit": 0.0, "site_moments_μB": {"V": [0.73, -0.73]}, "with_spin_orbit": {"sizes_of_spin_moments_μB": {"V": 0.8}}, "without_it_on_the_same_k_points": {"sizes_of_spin_moments_μB": {"V": 0.8}}, "list_of_orders": [{"order": "the ground state's order (spins opposed in all of the V–V pairs at 2.60 Å and all at 7.26 Å)", "energy_meV_per_magnetic_atom": -6.9}, {"order": "spins opposed in all of the V–V pairs at 2.60 Å and none at 7.26 Å (0.5 μB on V)", "energy_meV_per_magnetic_atom": -1.9}, {"order": "no moments", "energy_meV_per_magnetic_atom": 0}]}, "structure": {"origin_choice": 2, "cell": {"a": 3.691, "c": 7.26}, "sites": [["Hf", "2c", 0.25, 0.25, 0.3622], ["V", "2a", 0.75, 0.25, 0], ["Ge", "2c", 0.25, 0.25, 0.7496]], "relaxed_in": "r²SCAN", "starting_structure": "a calculated one from the Open Quantum Materials Database"}, "ground_state": {"method": "r²SCAN", "program": "dft", "energy_above_hull_meV_per_atom": 0}, "notes_on_the_results": {"notes": ["By their coarse meshes of k-points, the list's energies can be several meV off.", "The magnetic order is undecided, since the lowest states are too close to rank with confidence. The values are for one of them. Spins are opposed in all of the V–V pairs at 2.61 Å and in none at 3.69 Å. Only some starts reach its moments, and DFT often gives such a metal moments that the real one lacks, so this one's may not be real.", "This is the lowest state found from 11 collinear starts. The list's distances and energies, per V, are from rougher runs with fewer k-points, on the structure relaxed from parallel spins. With the two compared states relaxed and with the full k-points, this state lies 3.7 meV per V below the state without moments."]}}